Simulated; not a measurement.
{"formula": "NbPt2Be", "space_group": "P4/mmm", "property": "relaxed structure and formation energy", "method": {"name": "r²SCAN", "program": "our DFT code", "known_error": "On alloys and other crystals with few anions or none in our tests, it missed measured formation enthalpies by 0.05 eV per atom and volumes by 1.5% on average. Its competing phases and elements may have used any of our builds. Put on one zero, their energies agreed within 0.13 meV per atom in nine of ten, but about one magnetic run in fifty ended in another state."}, "notes": ["A learned potential took the relaxation's first steps, and DFT finished it. No distortion of lower symmetry was looked for, except any that an order of spins or orbitals brings, so the crystal may be unstable against one.", "The values with spin–orbit coupling rest on a further run, with no atom moved. All the others leave it out. In our tests on six compounds, our DFT code and VASP differed by 0.01 eV per atom on average in the coupling's effect on the formation energy.", "The hull is built from a list of measured and predicted phases of these elements, in the same method. Most of those were relaxed by a learned potential and then loosely by DFT, which in a few left the potential's cell as it was.", "In our tests the cohesive energies of 22 transition metals missed by 0.4 eV per atom on average, and a compound carries its elements' errors in proportion.", "The states at the Fermi level are averaged over about 0.1 eV.", "The formation energy is relative to bcc Nb, fcc Pt and hcp Be.", "Our list of phases has no other structure of this formula, so none was compared."], "structure": {"cell": {"a": 2.791, "c": 7.032}, "sites": [["Nb", "1a", 0, 0, 0], ["Pt", "2h", 0.5, 0.5, 0.2937], ["Be", "1b", 0, 0, 0.5]], "relaxed_in": "r²SCAN", "before_relaxation": {"source": "a calculated one from the Open Quantum Materials Database", "space_group": "P4/mmm", "cell": {"a": 2.815, "c": 7.039}, "sites": [["Nb", "1a", 0, 0, 0], ["Pt", "2h", 0.5, 0.5, 0.2938], ["Be", "1b", 0, 0, 0.5]]}}, "values": {"formation_energy_eV_per_atom": -0.781, "energy_above_hull_meV_per_atom": 0, "cohesive_energy_eV_per_atom": 6.18, "band_gap_eV": 0.0, "states_at_fermi_level_per_eV_per_atom": 0.38, "unenhanced_sommerfeld_coefficient_mJ_per_K2_per_mol_of_atoms": 0.9, "density_g_per_cm3": 14.92, "volume_Å3_per_atom": 13.7, "magnetic_order": "none", "formation_energy_with_spin_orbit_eV_per_atom": -0.768, "band_gap_with_spin_orbit_eV": 0.0, "states_at_fermi_level_with_spin_orbit_per_eV_per_atom": 0.36, "dimensions_of_bonding": 3, "is_polar": false, "nearest_neighbours_Å": {"Pt–Be": 2.45, "Nb–Nb": 2.79}, "neighbours": {"Nb": "4 Nb at 2.79 Å and 8 Pt at 2.86 Å [cuboctahedron]", "Pt": "4 Be at 2.45 Å, 5 Pt (4 at 2.79 and 1 at 2.90 Å) and 4 Nb at 2.86 Å", "Be": "8 Pt at 2.45 Å and 4 Be at 2.79 Å"}, "shortest_distances_of_other_pairs_Å": {"Nb–Be": 3.52}, "lowest_mixture_of_other_formulas": [{"formula": "NbPt3Be2", "space_group": "P4/mmm", "share_of_atoms": 0.75, "formation_energy_eV_per_atom": -0.79, "structure_is_from": "Alexandria"}, {"formula": "NbPt", "space_group": "P4/mmm", "share_of_atoms": 0.25, "formation_energy_eV_per_atom": -0.71, "structure_is_by_analogy": true}], "energy_above_that_mixture_meV_per_atom": -11}, "notes_on_the_results": {"notes": ["The relaxed crystal is itself among the listed phases, one from OQMD.", "No lower state came from starting with parallel or opposed spins."]}, "run_times": {"relaxation_and_ground_state": ["The learned potential PET-MAD, first guess at the structure, which DFT may not use (4 atoms): 14 s on 4 vCPUs (AMD EPYC).", "Our DFT code, r²SCAN single point, 11 runs: from 5 s (4 atoms, 588 k-points, light settings) to 21 s (8 atoms, 400 k-points, spin-polarised, light settings) on 4 vCPUs (Intel Xeon), summing to 1.8 min.", "Our DFT code, r²SCAN relaxation (4 atoms, 726 k-points, 5 steps): 12 s on 4 vCPUs (Intel Xeon).", "Our DFT code, r²SCAN relaxation (4 atoms, 3,888 k-points, 5 steps): 13 s on 16 vCPUs (Intel Xeon).", "Our DFT code, r²SCAN single point with band energies (4 atoms, 784 k-points, bands at 355 k-points): 15 s on 4 vCPUs (Intel Xeon).", "Our DFT code, r²SCAN single point with density of states (4 atoms, 3,200 k-points): 17 s on 4 vCPUs (Intel Xeon).", "Our DFT code, r²SCAN+SOC single point with density of states (4 atoms, 3,200 k-points): 8 s on 16 vCPUs (AMD EPYC).", "Together these used 17 vCPU-minutes."]}}